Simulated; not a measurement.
{"formula": "C18H20CuN4O6", "space_group": "P-1", "property": "lattice thermal conductivity", "of": {"temperature_K": 600}, "method": {"name": "the phonons' Boltzmann equation with three-phonon, four-phonon and isotope scattering but none by spins, and wave-like tunnelling between branches, on forces from r²SCAN+rVV10", "program": "The DFT code, phono3py 4.13 and FourPhonon 1.3, with our own scripts for the force constants", "known_error": "In our tests near 300 K, some in PBEsol, crystals that were too anharmonic for this method or had imaginary modes came out at 0.3 to 4 times the measured value."}, "notes": ["The forces are those of the ferromagnetic state that was calculated, at 0 K. Heat that the spins carry is left out, and so is their scattering of phonons. That scattering would lower the lattice's part, above all where the spins are disordered. In our test at 300 K, MnF₂, MnO and MnTe, and NiO and Fe₂O₃ with a U, came out at 0.7 to 1.4 times their measured conductivities, but Cr₂O₃ at 3.4 times.", "An element's sites are numbered in the order in which the structure lists them.", "Wavevectors q are in the reciprocal axes of the conventional cell.", "The remaining notes are on the crystal's structure and ground state.", "r²SCAN binds monovalent Cu in oxides too weakly against divalent Cu and the metal, by about 0.1 eV for each Cu atom in our test against measurement. So it makes Cu₂O unstable against CuO and Cu, though the real one is stable.", "Without a U, the gap in r²SCAN+rVV10 of a compound with moments on an open d shell can be several times too narrow.", "r²SCAN+rVV10 can choose the wrong magnetic order, or give one to a crystal that really has none."], "caution": "Some of these results are doubtful; see the notes after them.", "values": {"conductivity_W_per_m_K": null}, "structure": {"cell": {"a": 7.643, "b": 7.73, "c": 8.967, "alpha": 65.48, "beta": 71, "gamma": 79.57}, "sites": [["N", "2i", 0.1972, 0.1677, 0.9547], ["N", "2i", 0.2361, 0.4529, 0.3338], ["H", "2i", 0.0419, 0.2958, 0.4826], ["H", "2i", 0.1702, 0.3445, 0.7147], ["H", "2i", 0.1902, 0.8092, 0.564], ["H", "2i", 0.2182, 0.05, 0.4244], ["H", "2i", 0.2302, 0.6065, 0.0824], ["H", "2i", 0.2428, 0.0104, 0.1894], ["H", "2i", 0.4547, 0.5135, 0.6276], ["H", "2i", 0.4694, 0.8309, 0.8771], ["H", "2i", 0.4795, 0.7986, 0.6373], ["H", "2i", 0.48, 0.1447, 0.5808], ["Cu", "1a", 0, 0, 0], ["C", "2i", 0.1395, 0.9984, 0.6885], ["C", "2i", 0.2469, 0.9415, 0.5402], ["C", "2i", 0.2541, 0.3094, 0.8011], ["C", "2i", 0.2939, 0.1246, 0.0675], ["C", "2i", 0.3033, 0.5667, 0.1792], ["C", "2i", 0.4125, 0.4032, 0.7535], ["C", "2i", 0.4547, 0.9099, 0.5206], ["C", "2i", 0.4532, 0.2136, 0.0298], ["C", "2i", 0.4798, 0.6477, 0.1329], ["O", "2i", 0.0226, 0.1376, 0.6706], ["O", "2i", 0.0694, 0.3895, 0.3606], ["O", "2i", 0.1697, 0.8977, 0.8325]], "relaxed_in": "r²SCAN+rVV10", "starting_structure": "a measured one from the Crystallography Open Database"}, "ground_state": {"method": "r²SCAN+rVV10", "program": "dft", "energy_above_hull_meV_per_atom": 265, "magnetic_order": "ferromagnetic", "kind_of_order_is_decided_in_this_method": false}, "notes_on_the_results": {"notes": ["Those differ slightly, which adds to the error of any difference between the runs, and can by itself fail a check.", "The conductivity isn't settled, since the calculation gives its phonons a mean width of 29.7% of their frequencies, counting none as over 100%, which is too wide for the method, whose limit is 8%. That width may be the method's error, since the crystal has stiff bonds, with phonons up to 3212 cm⁻¹, and where such bonds swing, as in a molecular ion, this method can overstate four-phonon scattering. Without four-phonon scattering, whose calculated rates are unsure once they are so high, the mean width would be 4.7%. The fitted force constants give no imaginary phonon.", "Much of the heat would pass by tunnelling between modes, which this method overestimates in a crystal of weakly bound layers, chains or molecules. The solution itself came to 3.05 W/(m K), as a mean over directions. That and the figures below may be far off, and count as no values. In our tests, crystals that were too anharmonic mostly came out at 0.4 to 0.9 times their measured conductivities, but CuI at 4 times. The force constants were fitted to the forces in 134 randomly displaced supercells, with Born charges found by perturbation theory with PBEsol+U, on the crystal as relaxed in that, with a U of 7 eV on Cu.", "By direction, the solution came to 2.79 W/(m K) along a, 2.11 along b and 3.67 along c, and its principal values are 1.22, 2.82 and 5.12. The lowest lies 42° from b. The lowest isn't settled, since much of it is tunnelling between modes, which this method overestimates across weakly bound layers or chains. The middle principal value, 2.82, may be too high, since 95% of it is tunnelling between modes, which this method overestimates across weakly bound chains or molecules.", "The heat capacity is 2.75 MJ/(m³ K). In displacements as large as classical thermal motion's, the cubic forces are 18% of the harmonic ones. The strongest bonds set that figure, which says little of a loosely held atom. Over all the modes, most of which carry little heat, the phonons' widths are on average 29.7% of their frequencies, and would be 4.7% without four-phonon scattering. Four-phonon collisions make 51% of the scattering of those that carry the heat.", "Half of the heat is carried by phonons below 41 cm⁻¹, and nine tenths below 277, in a spectrum that reaches 3212 and whose widest gap runs from 1672 to 2935. Half is carried by free paths of over 0.93 nm, in modes that hold 0.91% of the heat capacity. Half is carried by phonons that are faster than 1.9 km/s, and half by those that live longer than 0.52 ps. These medians follow whichever modes still carry the heat, so more scattering can raise them.", "By frequency, in steps of 50 cm⁻¹ from zero, the shares of the heat are 62, 12, 6, 6, 3, 2, 2 and 4%, with 3% above 400. By branch, counted from the lowest at each wavevector, the first 6 carry 20, 27, 9, 8, 2 and 2%, and the other 141 together 31%.", "These are the 8 modes with the largest shares of the heat on this mesh of 75 wavevectors, each with its number of equivalent wavevectors, its frequency, speed and lifetime, and their joint share: branch 1 at q = (1/5, −1/5, 0), ×2, 19 cm⁻¹, 2.7 km/s, 2.3 ps, 5.9%; branch 2 at q = (1/5, 0, 0), ×2, 23 cm⁻¹, 2.4 km/s, 2.6 ps, 5.9%; branch 2 at q = (0, 1/5, 1/3), ×2, 27 cm⁻¹, 2.5 km/s, 1.1 ps, 3.6%; branch 3 at q = (1/5, 0, 0), ×2, 42 cm⁻¹, 3.0 km/s, 0.98 ps, 3.5%; branch 2 at q = (1/5, 0, 1/3), ×2, 30 cm⁻¹, 2.6 km/s, 0.97 ps, 3.3%; branch 2 at q = (0, 1/5, 0), ×2, 23 cm⁻¹, 2.4 km/s, 1.4 ps, 3.1%; branch 1 at q = (1/5, 1/5, 0), ×2, 22 cm⁻¹, 1.9 km/s, 2.0 ps, 2.7%; branch 1 at q = (0, 1/5, 0), ×2, 12 cm⁻¹, 1.6 km/s, 2.5 ps, 2.4%. The modes nearest Γ also stand for the longer waves that the mesh misses, so their shares, and those of the lowest frequencies, depend on the mesh. The four-phonon rates are sampled at random, so the lifetime and share of a mode that is scattered mostly that way can be far off.", "It would be 8% higher without four-phonon scattering, the same with one isotope of each element, and the same by relaxation times, which treat every collision as resisting the flow. Tunnelling between modes gives 97% of it, or 3.0 W/(m K), which is left out of the shares of the heat above. In grains of 100 nm, whose walls scatter every phonon, it is 3.05 W/(m K), or 100% as much. That includes 3.0 W/(m K) of tunnelling, which was calculated again with the walls' scattering added to the modes' widths. Of the heat in those grains, tunnelling aside, half is carried below 41 cm⁻¹ and nine tenths below 281, and the lowest three branches carry 56%. Tunnelling isn't calculated again for the mean values without four-phonon scattering and with one isotope of each element, but is held at 3.0 W/(m K).", "By the fitted force constants, the lowest optical mode at Γ is 42 cm⁻¹, with 50% of its kinetic energy on C (13% on C4 and 12% on C7), 19% on O (14% on O2), 11% on H and 11% on N; and the lowest mode of the waves that double the cell, at q = (1/2, 1/2, 1/2), is 18 cm⁻¹, with 36% of its kinetic energy on O (19% on O2 and 11% on O1), 32% on C, 14% on Cu and 12% on N. Under 40 cm⁻¹ the fit can be off by tens of cm⁻¹, and can hide a weak instability. A mode can be low because its atoms are heavy, so these shares needn't show which atom is held most loosely.", "At 600 K its phonons are strongly damped. Heat then also shifts their frequencies, which is left out, and can change the value by a third or more. The widths and the four-phonon share may be too high, and the conductivity too low, since the crystal has stiff bonds, with phonons up to 3212 cm⁻¹, and where such bonds swing, as in a molecular ion, this method can overstate four-phonon scattering. Hydrogen's zero-point motion is large, and its effect on the force constants is left out. In our test, r²SCAN gave LiH 1.5 times its measured conductivity, and NaH 3 times a pressed pellet's.", "In its harmonic spectrum, by frozen waves, a mode at Γ or on the zone's boundary is too soft, beside the calculation's noise, to be sure of its frequency or that it's real.", "The remaining notes are on the crystal's structure and ground state.", "Its volume ends 7% smaller and its cell's b ends 6% shorter than in the measured structure from which it began. The calculation leaves out thermal and zero-point expansion.", "The magnetic order is undecided, since the lowest states are too close to rank with confidence. The spins lie 7.6 Å or more apart and hardly couple, so they would be paramagnetic at all but the lowest temperatures.", "The gap depends on the order: in r²SCAN+rVV10 and on the same k-points, another state, with opposed spins and no net moment, has a gap that is 0.09 eV wider."]}, "run_times": {"this_property": ["Drawing of randomly displaced supercells: 19 s on 4 vCPUs (AMD EPYC).", "r²SCAN+rVV10 single point, 127 runs (spin-polarised): from 14 s (147 atoms, 4 k-points) to 3.0 min (147 atoms, 12 k-points) on 16 vCPUs, summing to 94 min.", "r²SCAN+rVV10 single point, 19 runs (spin-polarised): from 2.5 min (147 atoms, 6 k-points) to 21 min (245 atoms, 6 k-points) on 16 vCPUs, summing to 2.3 h.", "PBEsol+U single point, 2 runs (49 atoms, 3×3×3 k-mesh, spin-polarised): 7 to 10 s each on 16 vCPUs (AMD EPYC).", "PBEsol+U search for the lowest filling of the orbitals (49 atoms, 8 k-points, spin-polarised, light settings): 18 s on 4 vCPUs (AMD EPYC).", "PBEsol+U relaxation, 3 runs (49 atoms, spin-polarised): from 14 s (3×3×3 k-mesh, 2 steps) to 69 s (3×3×3 k-mesh, 20 steps) on 16 vCPUs, summing to 2.1 min.", "PBEsol+U single point with band energies, 2 runs (49 atoms, 80 k-points, spin-polarised): 32 s (bands at 30 k-points) and 64 s (bands at 108 k-points) on 16 vCPUs (AMD EPYC).", "PBEsol+U DFPT permittivity and Born charges with their ground state (49 atoms, 36 k-points, further k-points of its own for the field's response, spin-polarised): 76 s on 16 vCPUs (AMD EPYC).", "phono3py and FourPhonon, phonon Boltzmann transport with three-phonon scattering and randomly sampled four-phonon processes, after a fit of force constants to given forces (49 atoms, 75 three-phonon q-points): 1.7 h on 16 vCPUs (AMD EPYC).", "Together these used 91 vCPU-hours."]}}